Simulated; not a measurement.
{"property": "how strain changes a hop's barrier", "host": "C54 TiSi2", "formula": "TiSi2", "defect": "Ga on a site of Ti paired with a vacancy of Ti", "symbol": "Ga_Ti–v_Ti", "method": "Plane-wave PAW DFT, in a supercell of 96 sites with 4×4×4 k-points, Methfessel–Paxton smearing of 0.2 eV and the defect's own symmetry, at 0 K and without vibrations, dispersion or spin–orbit coupling. The starts are the lowest form and the highest saddle of the lowest path for long-range travel that a search with elastic bands had found in r²SCAN, without strain and with an older build. That path keeps the vacancy within 4.9 Å of the guest. PBEsol relaxed the atoms to 0.005 eV/Å without strain, and to 0.01 at each strain of the series. The saddle, to twice those forces, came from a minimum-mode search on 2×2×2 k-points that tested its curvature and order once but not its ends, and was mostly followed by relaxations across that mode and our own Newton steps along it. r²SCAN and RPBE each moved the atoms again, without strain. Each method has its own lattice and elastic constants, and its cutoff's middle is 390 eV in PBEsol, 450 eV in r²SCAN and 390 eV in RPBE. Each relaxed cell was searched for lower electronic states of that symmetry. A strained one starts from the unstrained structure and magnetic order, so another form may come lower under strain. Dipoles come from the stress less the perfect supercell's, averaged over the defect's own symmetry.", "known_error": "This kind missed its check against measurements. The main methods missed five measured migration volumes, all small and four of them in metals, by 93% of their mean size on average, and one in its sign. PBEsol came within 15% on average of ten activation volumes of diffusion in Cu, Ag, Au and Al, but those are mostly the vacancy's formation. Five interstitials' anisotropies at rest in bcc metals came within 4% on average, though four were measured only as one range. No compound or saddle's anisotropy was checked. The k-mesh suits the barrier and the migration volume, in which its error mostly cancels, but is coarse for each state's own relaxation volume and dipole. ", "definitions": "Strain and stress are positive in tension. The conventional cell's a lies along x and its b in the plane of x and y, and tensors are listed as xx, yy, zz, yz, xz and xy. The elastic dipole is minus the formation energy's slope in the strain, with the atoms' chemical potentials fixed. The relaxation volume is that energy's slope in the pressure, where 1 Å³ is 6.24 meV/GPa. It's the crystal's change of volume at a fixed number of sites. An atom's listed neighbours are only its nearest, and may leave out bonds that are over about a tenth longer. So these volumes and the series leave out the new site that a vacancy's atom may take elsewhere, which its formation volume and enthalpy would include. The barrier is the saddle's energy over the lowest form's, which needn't lie beside it, and leaves out the defect's formation. The migration dipole is the saddle's less the mean over the lowest form's orientations, and a positive migration volume means that pressure raises the barrier. Under biaxial strain the crystal is a film on the named plane with a free face, and under uniaxial stress a bar along the named direction with free sides, both by linear elasticity.", "notes": ["In this host the slopes under biaxial strain or uniaxial stress may depend on the k-mesh. In three of eight repeats on a finer k-mesh in non-cubic metals, a single defect's slope under biaxial strain or uniaxial stress moved by 12 to 17%, while its volume held.", "The series changes the barrier by more than the margin at which the search met another form and another path's top. No such rival was strained, so at the larger strains this needn't be the barrier to travel.", "Without strain, one such path runs only along one line, or any equivalent one, and the search found none as low that spreads further."], "host_crystal": {"space_group": "Fddd", "a_b_c_Å": {"PBEsol": [4.761, 8.179, 8.499], "r²SCAN": [4.779, 8.228, 8.52], "RPBE": [4.836, 8.321, 8.611]}, "volume_per_atom_Å3": {"PBEsol": 13.79, "r²SCAN": 13.96, "RPBE": 14.44}, "bulk_modulus_GPa": {"PBEsol": 151, "r²SCAN": 147, "RPBE": 133}, "elastic_constants_in_PBEsol_GPa": {"C11": 336, "C12": 31, "C13": 87, "C22": 338, "C23": 27, "C33": 428, "C44": 76, "C55": 111, "C66": 124}}, "lowest_form": {"structure_in_PBEsol": {"point_group_within_0.04_Å": "1", "in_words": "One Ga has 4 Si at 2.59 to 2.64 Å and 5 Si at 2.82 to 2.89 Å, and lies on a site of Ti, which in the perfect crystal has 10 neighbours at a mean 2.66 Å. A site of Ti, which in the perfect crystal has 10 neighbours at a mean 2.66 Å, is empty, with 4 Si at 2.40 to 2.48 Å and 6 Si at 2.71 to 2.88 Å from its middle.", "nearest_atoms_Å": ["Ga 0.59 1.04 1.06", "Si -1.69 -1.68 -3.09", "Si 0.51 -0.40 -3.11", "Si -1.81 -0.50 0.96", "Si 0.51 -1.85 1.02", "Si 1.80 1.75 3.24", "Si 1.85 0.25 -1.10", "Si -0.64 1.83 -1.14", "Si -0.62 0.23 3.25", "Si 1.77 -2.36 -1.08", "Si -2.96 0.31 -1.09", "Si -2.97 -2.40 -1.05", "Si -0.60 -3.79 -1.08", "Si -1.88 2.41 1.10", "Si 3.08 2.42 1.04", "Si 0.60 3.91 1.07", "Si 3.09 -0.41 1.11"]}, "Bader_charges_and_volumes_in_PBEsol": "Ga +0.16 e and 14.6 Å³; the perfect host's Si -0.54 e and 15.6 Å³; the perfect host's Ti +1.08 e and 10.2 Å³", "elastic_dipole_eV": {"PBEsol": [-5.8, 0.9, 4.4, 1.0, -0.9, 0.0], "r²SCAN": [-6.2, 2.4, 4.0, 1.0, -0.8, 0.0], "RPBE": [-4.9, 2.0, 4.5, 0.7, -0.9, -0.1]}, "relaxation_volume_Å3": {"PBEsol": -0.5, "r²SCAN": -0.2, "RPBE": 0.3}}, "saddle": {"structure_in_PBEsol": {"point_group_within_0.04_Å": "1", "in_words": "One Ga has 3 Si at 2.35 to 2.39 Å, and lies 0.59 Å from a site of Ti, which in the perfect crystal has 10 neighbours at a mean 2.66 Å. One Si has 1 Ga at 2.35 Å, 1 Si at 2.37 Å, 1 Ti at 2.37 Å, 1 Si at 2.54 Å and 2 Ti at 2.58 to 2.59 Å, and lies 0.80 Å from a site of Si, which in the perfect crystal has 10 neighbours at a mean 2.65 Å. One Ti lies between the sites, with 2 Si at 2.37 to 2.39 Å and 3 Si at 2.58 to 2.65 Å. A site of Ti, which in the perfect crystal has 10 neighbours at a mean 2.66 Å, is empty, with 3 Si at 2.30 to 2.46 Å, 6 Si at 2.73 to 2.86 Å and 1 Si at 3.33 Å from its middle. A site of Ti, which in the perfect crystal has 10 neighbours at a mean 2.66 Å, is empty, with 3 Si at 2.40 to 2.52 Å, 5 Si at 2.71 to 2.77 Å and 2 Si at 3.19 to 3.20 Å from its middle. The host's other largest moves are Si by 0.50 Å and Si by 0.30 Å.", "nearest_atoms_Å": ["Ga 1.98 -0.93 2.59", "Si 1.04 -0.33 0.52", "Ti -0.62 0.64 -0.87", "Si -0.78 0.75 1.93", "Si 3.07 0.20 4.38", "Si 3.01 -1.49 -0.11", "Si 0.47 -1.55 4.34", "Si -0.66 2.46 -2.42", "Si -1.73 -0.08 -4.21", "Si 0.47 -1.38 -4.22", "Si -2.94 1.97 2.00", "Si -2.95 0.65 -2.13", "Si -1.81 -1.53 -0.12", "Ti 0.58 -2.80 -0.06", "Ti 2.94 1.33 -0.08", "Si 0.63 2.75 0.00", "Si 1.80 0.53 -2.23", "Si -4.16 2.68 -0.06", "Si 1.78 -2.08 -2.20", "Si -4.19 -0.02 -0.02"]}, "Bader_charges_and_volumes_in_PBEsol": "Ga -0.06 e and 14.2 Å³; Si -0.48 e and 15.8 Å³; Ti +1.09 e and 12.0 Å³", "elastic_dipole_eV": {"PBEsol": [-0.5, 13.2, 17.3, -1.5, 4.2, 0.8], "r²SCAN": [-1.4, 17.3, 19.2, 2.7, 6.6, 1.5], "RPBE": [-0.2, 14.9, 17.8, 0.8, 4.9, 1.3]}, "relaxation_volume_Å3": {"PBEsol": 10.1, "r²SCAN": 12.4, "RPBE": 12.4}}, "hop": {"largest_moves_between_its_ends": "Ti by (-1.2, 2.1, 2.2) Å", "barrier_eV": {"PBEsol": 3.81, "r²SCAN": 3.68, "RPBE": 3.48}, "migration_dipole_eV": {"PBEsol": [5.3, 12.3, 12.9, -1.5, 4.2, 0.8], "r²SCAN": [4.9, 14.9, 15.2, 2.7, 6.6, 1.5], "RPBE": [4.7, 12.8, 13.3, 0.8, 4.9, 1.3]}, "migration_volume_Å3": {"PBEsol": 10.6, "r²SCAN": 12.6, "RPBE": 12.1}, "slopes_of_the_barrier": {"meV_per_%_of_biaxial_strain": {"(0 0 1)": {"PBEsol": -141, "r²SCAN": -159, "RPBE": -139}}, "meV_per_%_of_strain_under_uniaxial_stress": {"[1 0 0]": {"PBEsol": -18, "r²SCAN": -12, "RPBE": -11}}}, "classical_rates_with_an_assumed_prefactor_of_1e13_per_s": {"at_400_°C": {"log10_of_hops_per_s": {"PBEsol": -15.5, "r²SCAN": -14.6, "RPBE": -13.0}, "factor_at_1_GPa_of_pressure": {"PBEsol": 0.32, "r²SCAN": 0.26, "RPBE": 0.27}, "range_of_the_methods_in_decades": 2.5}}}, "agreement_of_the_methods": "Each of the defect's volumes and slopes has 3 methods. Of the 4 that aren't close to zero, they agree on every sign, and their range is a median 17% of the largest size.", "series_in_PBEsol": {"hydrostatic_pressure": {"volume_change_%": [-1.5, 0.0, 1.5], "pressure_GPa": [2.35, 0.0, -2.19], "lowest_form": {"mean_distance_from_Ga_to_its_9_nearest_Si_Å": [2.733, 2.751, 2.77], "mean_distance_from_an_empty_site_of_Ti_to_its_neighbours_Å": [2.608, 2.627, 2.646]}, "saddle": {"mean_distance_from_Ga_to_its_3_nearest_Si_Å": [2.367, 2.371, 2.378], "mean_distance_from_an_empty_site_of_Ti_to_its_neighbours_less_any_that_has_left_its_site_Å": [2.718, 2.735, 2.752]}, "barrier_eV": [3.962, 3.812, 3.663]}, "biaxial_strain_on_(0 0 1)": {"strain_%": [-2.0, -1.0, 0.0, 1.0, 2.0], "stress_GPa": [-7.89, -3.73, 0.0, 3.33, 6.28], "volume_change_per_unit_strain": 1.73, "lowest_form": {"mean_distance_from_Ga_to_its_9_nearest_Si_Å": [2.706, 2.728, 2.751, 2.776, 2.802], "mean_distance_from_an_empty_site_of_Ti_to_its_neighbours_Å": [2.582, 2.604, 2.627, 2.65, 2.674]}, "saddle": {"mean_distance_from_Ga_to_its_3_nearest_Si_Å": [2.357, 2.362, 2.371, 2.389, 2.415], "mean_distance_from_an_empty_site_of_Ti_to_its_neighbours_less_any_that_has_left_its_site_Å": [2.694, 2.715, 2.735, 2.757, 2.779]}, "barrier_eV": [4.077, 3.949, 3.812, 3.668, 3.514]}, "uniaxial_stress_along_[1 0 0]": {"strain_%": [-1.0, 0.0, 1.0], "stress_GPa": [-3.27, 0.0, 3.06], "volume_change_per_unit_strain": 0.73, "lowest_form": {"mean_distance_from_Ga_to_its_9_nearest_Si_Å": [2.737, 2.751, 2.766], "mean_distance_from_an_empty_site_of_Ti_to_its_neighbours_Å": [2.618, 2.627, 2.636]}, "saddle": {"mean_distance_from_Ga_to_its_3_nearest_Si_Å": [2.362, 2.371, 2.386], "mean_distance_from_an_empty_site_of_Ti_to_its_neighbours_less_any_that_has_left_its_site_Å": [2.725, 2.735, 2.745]}, "barrier_eV": [3.825, 3.812, 3.788]}}, "run_times": ["PBEsol relaxation and search for lower states of the perfect supercell, in the DFT code (96 atoms): 91 s on 32 vCPUs (AMD EPYC).", "PBEsol relaxation and search for lower states, in the DFT code (95 atoms): 281 s on 32 vCPUs (AMD EPYC).", "PBEsol relaxations and searches for lower states under strain of the perfect supercell, in the DFT code, 3 runs (96 atoms): 197 to 378 s each on 32 vCPUs (AMD EPYC).", "PBEsol relaxations and searches for lower states under strain, in the DFT code, 3 runs (95 atoms): 569 to 1,096 s each on 32 vCPUs (AMD EPYC).", "PBEsol saddle search, in the DFT code (95 atoms): 185 s on 32 vCPUs (AMD EPYC).", "PBEsol saddle search and search for lower states, in the DFT code (95 atoms): 249 s on 32 vCPUs (AMD EPYC).", "PBEsol saddle searches and searches for lower states under strain, in the DFT code, 3 runs (95 atoms): 573 to 1,254 s each on 32 vCPUs (AMD EPYC).", "r²SCAN relaxation and search for lower states of the perfect supercell, in the DFT code (96 atoms): 160 s on 32 vCPUs (AMD EPYC).", "r²SCAN relaxation and search for lower states, in the DFT code (95 atoms): 430 s on 32 vCPUs (AMD EPYC).", "r²SCAN saddle search and search for lower states, in the DFT code (95 atoms): 600 s on 32 vCPUs (AMD EPYC).", "RPBE relaxation and search for lower states of the perfect supercell, in the DFT code (96 atoms): 89 s on 32 vCPUs (AMD EPYC).", "RPBE relaxation and search for lower states, in the DFT code (95 atoms): 293 s on 32 vCPUs (AMD EPYC).", "RPBE saddle search and search for lower states, in the DFT code (95 atoms): 401 s on 32 vCPUs (AMD EPYC)."]}